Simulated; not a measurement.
{"material": "monolayer WS₂ on Sb(0001)", "family": "contacts to monolayer semiconductors", "design": {"channel": "WS2", "contact": "Sb", "face": null}, "system": "monolayer WS₂ on Sb(0001)", "channel": "WS₂", "contact": "Sb", "contact_structure": "arsenic type", "contact_face": "(0001)", "method": "One unstrained sheet on a slab of the contact, relaxed in r²SCAN+rVV10 by our DFT code, with 0.1 eV of Gaussian smearing, from a structure that the learned potential PET-MAD had chosen and relaxed. The free sheet's HSE06 band edges, with spin–orbit shifts from r²SCAN in VASP, are placed by the electrostatic potential at the sheet's innermost atoms. The values are the cells' weighted mean.", "check_against_measurements": {"summary": "Against published spectra of 18 monolayers on clean conductors (such as those of Bruix et al.), hole barriers were 0.20 eV off (root mean square, and 0.64 at worst), and the change from one channel to another 0.13 eV off, while three monolayer transistors' electron barriers (Xing et al. and Liu et al.) were 0.16 to 0.63 eV under the calculated ones. The change from one contact to another is much less sure: in those spectra it was 0.23 eV off, no better than predicting no change (0.20), and in devices, mostly of thicker flakes that were calculated as one sheet, it was 0.34 eV off against 0.42, a gain that rests on one laboratory's series, with only 5 of 14 large calculated changes measured at half their size or more. One more measured contact gave no result, as its relaxation didn't settle. A later comparison, with one spectrum each of MoSSe, WSSe, PtTe₂, phosphorene, arsenene and PbI₂ (such as that of Sakano et al.), was worse: their hole barriers were 0.38 eV off (0.73 for phosphorene), and a change of channel 0.41 eV, against 0.73 for predicting none. Beyond those, only the dichalcogenides of Mo and W, PtSe₂, InSe and GaSe were compared. The other properties, the metallic compounds and most of the other contacts weren't.", "properties": {"electron barrier": {"bar": "missed, with an error of 0.23 eV in a change of contact in spectra, against 0.20 for predicting no change, though it met the bar in devices and, over all the spectra, for a change of channel", "least_change_taken_as_resolved": "0.45 eV"}, "hole barrier": {"bar": "missed, with an error of 0.23 eV in a change of contact in spectra, against 0.20 for predicting no change, though it met the bar in devices and, over all the spectra, for a change of channel", "least_change_taken_as_resolved": "0.45 eV"}}, "failed": {"a barrier's change between two contacts, against spectra": "an error in a change of 0.23 eV, against a bar of 0.40 and 0.20 for predicting no change, though it beat that against devices"}}, "limits": "This is an ideal, clean and static contact to an undoped sheet, unlike a metal that is evaporated straight onto one. The free sheet's edges are moved rigidly, which leaves out the contact's screening of the gap and the mixing of their states. Barriers read from transistors can be far lower. Only pure Fe, Co and Ni have spin, and no charge density wave is looked for, though a contact's free top layer can relax into one. The sheet can shift one thin slab's work function by up to about 0.3 eV.", "definitions": "The electron barrier is the sheet's conduction edge less the Fermi level, and the hole barrier the Fermi level less its valence edge. The spacing is between the two facing planes of atoms. The work of separation parts the two without letting either relax.", "free_sheet": {"structure": "2H", "lattice_A": [3.17, 3.17], "ionisation_energy_eV": 5.89, "electron_affinity_eV": 3.823}, "values": {"electron_barrier_eV": 0.371, "hole_barrier_eV": 1.696, "work_function_of_slab_underside_eV": 4.209, "vacuum_level_change_on_adding_sheet_eV": -0.002, "rigid_work_of_separation_J_per_m2": 0.254, "spacing_between_outer_planes_A": 3.45}, "cells": [{"contact_thickness": "6 planes", "contact_strains": [-0.0019, -0.0019], "area_A2": 113.1, "weight": 0.5, "values": {"electron_barrier_eV": 0.352, "hole_barrier_eV": 1.715, "work_function_of_slab_underside_eV": 4.188, "vacuum_level_change_on_adding_sheet_eV": -0.001, "rigid_work_of_separation_J_per_m2": 0.252, "spacing_between_outer_planes_A": 3.453}, "largest_force_eV_per_A": 0.007, "structure_from_learned_potential": {"cell_A": [[-3.17, 10.98, 0.0], [-7.924, -8.235, 0.0], [0.0, 0.0, 29.694]], "symbols": ["W", "S", "S", "W", "S", "S", "W", "S", "S", "W", "S", "S", "W", "S", "S", "W", "S", "S", "W", "S", "S", "W", "S", "S", "W", "S", "S", "W", "S", "S", "W", "S", "S", "W", "S", "S", "W", "S", "S", "Sb", "Sb", "Sb", "Sb", "Sb", "Sb", "Sb", "Sb", "Sb", "Sb", "Sb", "Sb", "Sb", "Sb", "Sb", "Sb", "Sb", "Sb", "Sb", "Sb", "Sb", "Sb", "Sb", "Sb", "Sb", "Sb", "Sb", "Sb", "Sb", "Sb", "Sb", "Sb", "Sb", "Sb", "Sb", "Sb", "Sb", "Sb", "Sb", "Sb", "Sb", "Sb"], "positions_A": [[-13.581, -3.476, 21.123], [-13.566, -1.642, 22.684], [-13.594, -1.653, 19.567], [-15.162, -0.729, 21.135], [-15.162, 1.117, 22.67], [-15.16, 1.08, 19.548], [-16.747, 2.016, 21.094], [-16.747, 3.847, 22.653], [-16.753, 3.846, 19.527], [-11.994, -0.73, 21.098], [-11.992, 1.103, 22.653], [-11.996, 1.095, 19.527], [-13.578, 2.016, 21.093], [-13.582, 3.848, 22.651], [-13.576, 3.846, 19.525], [-15.166, 4.76, 21.087], [-15.154, 6.584, 22.661], [-15.178, 6.597, 19.536], [-10.41, 2.017, 21.089], [-10.423, 3.838, 22.668], [-10.395, 3.861, 19.546], [-11.995, 4.763, 21.095], [-12.002, 6.592, 22.66], [-11.982, 6.595, 19.536], [-13.581, 7.506, 21.089], [-13.573, 9.337, 22.648], [-13.584, 9.333, 19.521], [-7.242, 2.016, 21.097], [-7.239, 3.835, 22.683], [-7.248, 3.862, 19.566], [-8.827, 4.762, 21.134], [-8.832, 6.597, 22.694], [-8.811, 6.587, 19.581], [-10.409, 7.508, 21.112], [-10.414, 9.348, 22.656], [-10.398, 9.326, 19.53], [-11.995, 10.251, 21.08], [-11.999, 12.076, 22.648], [-11.992, 12.089, 19.521], [-0.013, -0.02, 16.28], [-2.493, 3.53, 16.286], [-4.312, -0.374, 16.285], [-6.142, -4.309, 16.265], [-4.957, 7.073, 16.267], [-6.782, 3.107, 16.274], [-8.612, -0.783, 16.273], [-6.568, 0.638, 14.742], [-9.059, 4.17, 14.775], [-2.936, 8.5, 14.734], [-4.754, 4.571, 14.764], [-8.397, -3.265, 14.746], [-2.267, 1.047, 14.762], [-4.076, -2.869, 14.776], [-8.83, 1.699, 12.414], [-8.15, -5.751, 12.414], [-2.038, -1.438, 12.414], [-7.018, 5.62, 12.414], [-2.717, 6.013, 12.414], [-4.528, 2.091, 12.414], [-6.339, -1.83, 12.414], [-4.302, -0.392, 10.905], [-6.792, 3.137, 10.905], [-8.603, -0.784, 10.905], [-2.49, 3.529, 10.905], [-6.113, -4.313, 10.905], [-11.093, 2.745, 10.905], [-4.981, 7.058, 10.905], [-6.566, 0.654, 8.508], [-9.056, 4.183, 8.508], [-2.943, 8.496, 8.508], [-4.754, 4.575, 8.508], [-8.377, -3.268, 8.508], [-2.264, 1.046, 8.508], [-4.075, -2.876, 8.508], [-2.038, -1.438, 7.0], [-4.528, 2.091, 7.0], [-6.339, -1.83, 7.0], [-8.15, -5.751, 7.0], [-7.018, 5.62, 7.0], [-8.83, 1.699, 7.0], [-2.717, 6.013, 7.0]]}, "structure_after_dft": {"cell_A": [[-3.17, 10.98, 0.0], [-7.924, -8.235, 0.0], [0.0, 0.0, 29.694]], "symbols": ["W", "S", "S", "W", "S", "S", "W", "S", "S", "W", "S", "S", "W", "S", "S", "W", "S", "S", "W", "S", "S", "W", "S", "S", "W", "S", "S", "W", "S", "S", "W", "S", "S", "W", "S", "S", "W", "S", "S", "Sb", "Sb", "Sb", "Sb", "Sb", "Sb", "Sb", "Sb", "Sb", "Sb", "Sb", "Sb", "Sb", "Sb", "Sb", "Sb", "Sb", "Sb", "Sb", "Sb", "Sb", "Sb", "Sb", "Sb", "Sb", "Sb", "Sb", "Sb", "Sb", "Sb", "Sb", "Sb", "Sb", "Sb", "Sb", "Sb", "Sb", "Sb", "Sb", "Sb", "Sb", "Sb"], "positions_A": [[-13.578, -3.474, 21.199], [-13.563, -1.642, 22.761], [-13.595, -1.65, 19.642], [-15.16, -0.729, 21.213], [-15.159, 1.119, 22.746], [-15.161, 1.08, 19.622], [-16.745, 2.018, 21.169], [-16.744, 3.848, 22.728], [-16.751, 3.848, 19.599], [-11.993, -0.73, 21.173], [-11.991, 1.103, 22.728], [-11.995, 1.096, 19.6], [-13.576, 2.017, 21.166], [-13.58, 3.848, 22.725], [-13.574, 3.846, 19.594], [-15.162, 4.762, 21.16], [-15.15, 6.584, 22.736], [-15.177, 6.599, 19.608], [-10.409, 2.018, 21.164], [-10.422, 3.838, 22.745], [-10.392, 3.862, 19.62], [-11.992, 4.763, 21.169], [-12.0, 6.592, 22.735], [-11.979, 6.595, 19.607], [-13.577, 7.506, 21.162], [-13.57, 9.336, 22.723], [-13.584, 9.335, 19.593], [-7.239, 2.018, 21.173], [-7.236, 3.834, 22.761], [-7.246, 3.865, 19.641], [-8.824, 4.764, 21.211], [-8.83, 6.598, 22.773], [-8.81, 6.588, 19.656], [-10.405, 7.508, 21.188], [-10.412, 9.349, 22.732], [-10.397, 9.326, 19.604], [-11.992, 10.252, 21.154], [-11.997, 12.076, 22.724], [-11.991, 12.091, 19.594], [-0.004, -0.016, 16.166], [-2.487, 3.53, 16.172], [-4.306, -0.377, 16.17], [-6.133, -4.308, 16.144], [-4.955, 7.071, 16.154], [-6.784, 3.115, 16.155], [-8.61, -0.78, 16.164], [-6.567, 0.642, 14.632], [-9.058, 4.174, 14.651], [-2.933, 8.5, 14.622], [-4.75, 4.572, 14.648], [-8.392, -3.26, 14.633], [-2.263, 1.048, 14.65], [-4.07, -2.867, 14.656], [-8.83, 1.699, 12.326], [-8.15, -5.751, 12.326], [-2.038, -1.438, 12.326], [-7.018, 5.62, 12.326], [-2.717, 6.013, 12.326], [-4.528, 2.091, 12.326], [-6.339, -1.83, 12.326], [-4.302, -0.392, 10.827], [-6.792, 3.137, 10.827], [-8.603, -0.784, 10.827], [-2.49, 3.529, 10.827], [-6.113, -4.313, 10.827], [-11.093, 2.745, 10.827], [-4.981, 7.058, 10.827], [-6.566, 0.654, 8.503], [-9.056, 4.183, 8.503], [-2.943, 8.496, 8.503], [-4.754, 4.575, 8.503], [-8.377, -3.268, 8.503], [-2.264, 1.046, 8.503], [-4.075, -2.876, 8.503], [-2.038, -1.438, 6.989], [-4.528, 2.091, 6.989], [-6.339, -1.83, 6.989], [-8.15, -5.751, 6.989], [-7.018, 5.62, 6.989], [-8.83, 1.699, 6.989], [-2.717, 6.013, 6.989]]}}, {"contact_thickness": "8 planes", "contact_strains": [-0.0019, -0.0019], "area_A2": 113.1, "weight": 0.5, "values": {"electron_barrier_eV": 0.39, "hole_barrier_eV": 1.676, "work_function_of_slab_underside_eV": 4.229, "vacuum_level_change_on_adding_sheet_eV": -0.004, "rigid_work_of_separation_J_per_m2": 0.255, "spacing_between_outer_planes_A": 3.446}, "largest_force_eV_per_A": 0.008, "structure_from_learned_potential": {"cell_A": [[-3.17, 10.98, 0.0], [-7.924, -8.235, 0.0], [0.0, 0.0, 33.6]], "symbols": ["W", "S", "S", "W", "S", "S", "W", "S", "S", "W", "S", "S", "W", "S", "S", "W", "S", "S", "W", "S", "S", "W", "S", "S", "W", "S", "S", "W", "S", "S", "W", "S", "S", "W", "S", "S", "W", "S", "S", "Sb", "Sb", "Sb", "Sb", "Sb", "Sb", "Sb", "Sb", "Sb", "Sb", "Sb", "Sb", "Sb", "Sb", "Sb", "Sb", "Sb", "Sb", "Sb", "Sb", "Sb", "Sb", "Sb", "Sb", "Sb", "Sb", "Sb", "Sb", "Sb", "Sb", "Sb", "Sb", "Sb", "Sb", "Sb", "Sb", "Sb", "Sb", "Sb", "Sb", "Sb", "Sb", "Sb", "Sb", "Sb", "Sb", "Sb", "Sb", "Sb", "Sb", "Sb", "Sb", "Sb", "Sb", "Sb", "Sb"], "positions_A": [[-13.577, -3.482, 25.03], [-13.562, -1.648, 26.59], [-13.59, -1.659, 23.474], [-15.158, -0.735, 25.041], [-15.158, 1.111, 26.576], [-15.157, 1.074, 23.455], [-16.744, 2.009, 25.0], [-16.743, 3.84, 26.56], [-16.749, 3.84, 23.434], [-11.991, -0.737, 25.005], [-11.988, 1.097, 26.56], [-11.992, 1.089, 23.434], [-13.574, 2.009, 24.999], [-13.578, 3.841, 26.558], [-13.572, 3.839, 23.432], [-15.162, 4.754, 24.994], [-15.15, 6.578, 26.568], [-15.174, 6.591, 23.443], [-10.406, 2.011, 24.995], [-10.419, 3.832, 26.575], [-10.391, 3.854, 23.453], [-11.991, 4.757, 25.002], [-11.999, 6.586, 26.566], [-11.978, 6.588, 23.443], [-13.577, 7.5, 24.995], [-13.57, 9.331, 26.554], [-13.581, 9.326, 23.428], [-7.238, 2.01, 25.004], [-7.235, 3.828, 26.59], [-7.244, 3.855, 23.473], [-8.823, 4.756, 25.04], [-8.828, 6.591, 26.6], [-8.808, 6.58, 23.487], [-10.405, 7.502, 25.019], [-10.411, 9.341, 26.562], [-10.395, 9.319, 23.437], [-11.991, 10.244, 24.987], [-11.995, 12.069, 26.555], [-11.988, 12.082, 23.428], [-0.013, -0.019, 20.182], [-2.494, 3.53, 20.188], [-4.312, -0.375, 20.187], [-6.142, -4.308, 20.168], [-4.958, 7.073, 20.17], [-6.783, 3.108, 20.176], [-8.612, -0.783, 20.175], [-6.568, 0.638, 18.641], [-9.06, 4.171, 18.673], [-2.937, 8.5, 18.633], [-4.755, 4.571, 18.662], [-8.397, -3.265, 18.645], [-2.268, 1.047, 18.66], [-4.076, -2.87, 18.673], [-8.83, 1.699, 16.323], [-8.15, -5.751, 16.323], [-2.038, -1.438, 16.323], [-7.018, 5.62, 16.323], [-2.717, 6.013, 16.323], [-4.528, 2.091, 16.323], [-6.339, -1.83, 16.323], [-4.302, -0.392, 14.818], [-6.792, 3.137, 14.818], [-8.603, -0.784, 14.818], [-2.49, 3.529, 14.818], [-6.113, -4.313, 14.818], [-11.093, 2.745, 14.818], [-4.981, 7.058, 14.818], [-6.566, 0.654, 12.396], [-9.056, 4.183, 12.396], [-2.943, 8.496, 12.396], [-4.754, 4.575, 12.396], [-8.377, -3.268, 12.396], [-2.264, 1.046, 12.396], [-4.075, -2.876, 12.396], [-2.038, -1.438, 10.889], [-4.528, 2.091, 10.889], [-6.339, -1.83, 10.889], [-8.15, -5.751, 10.889], [-7.018, 5.62, 10.889], [-8.83, 1.699, 10.889], [-2.717, 6.013, 10.889], [-4.302, -0.392, 8.511], [-6.792, 3.137, 8.511], [-8.603, -0.784, 8.511], [-2.49, 3.529, 8.511], [-6.113, -4.313, 8.511], [-11.093, 2.745, 8.511], [-4.981, 7.058, 8.511], [-2.943, 8.496, 7.0], [-2.264, 1.046, 7.0], [-4.075, -2.876, 7.0], [-9.056, 4.183, 7.0], [-4.754, 4.575, 7.0], [-6.566, 0.654, 7.0], [-8.377, -3.268, 7.0]]}, "structure_after_dft": {"cell_A": [[-3.17, 10.98, 0.0], [-7.924, -8.235, 0.0], [0.0, 0.0, 33.6]], "symbols": ["W", "S", "S", "W", "S", "S", "W", "S", "S", "W", "S", "S", "W", "S", "S", "W", "S", "S", "W", "S", "S", "W", "S", "S", "W", "S", "S", "W", "S", "S", "W", "S", "S", "W", "S", "S", "W", "S", "S", "Sb", "Sb", "Sb", "Sb", "Sb", "Sb", "Sb", "Sb", "Sb", "Sb", "Sb", "Sb", "Sb", "Sb", "Sb", "Sb", "Sb", "Sb", "Sb", "Sb", "Sb", "Sb", "Sb", "Sb", "Sb", "Sb", "Sb", "Sb", "Sb", "Sb", "Sb", "Sb", "Sb", "Sb", "Sb", "Sb", "Sb", "Sb", "Sb", "Sb", "Sb", "Sb", "Sb", "Sb", "Sb", "Sb", "Sb", "Sb", "Sb", "Sb", "Sb", "Sb", "Sb", "Sb", "Sb", "Sb"], "positions_A": [[-13.574, -3.48, 25.076], [-13.558, -1.648, 26.638], [-13.591, -1.656, 23.519], [-15.156, -0.734, 25.09], [-15.155, 1.114, 26.622], [-15.156, 1.073, 23.498], [-16.74, 2.012, 25.045], [-16.739, 3.843, 26.604], [-16.747, 3.843, 23.474], [-11.988, -0.736, 25.049], [-11.986, 1.098, 26.604], [-11.991, 1.09, 23.475], [-13.572, 2.011, 25.042], [-13.575, 3.842, 26.601], [-13.569, 3.841, 23.469], [-15.158, 4.756, 25.036], [-15.144, 6.578, 26.612], [-15.174, 6.594, 23.484], [-10.404, 2.012, 25.04], [-10.419, 3.832, 26.622], [-10.387, 3.857, 23.496], [-11.988, 4.758, 25.044], [-11.995, 6.586, 26.611], [-11.974, 6.589, 23.483], [-13.572, 7.5, 25.038], [-13.565, 9.33, 26.599], [-13.58, 9.329, 23.468], [-7.235, 2.013, 25.049], [-7.232, 3.828, 26.638], [-7.242, 3.86, 23.519], [-8.819, 4.758, 25.089], [-8.826, 6.592, 26.65], [-8.804, 6.582, 23.534], [-10.401, 7.503, 25.064], [-10.408, 9.343, 26.608], [-10.392, 9.32, 23.479], [-11.987, 10.246, 25.03], [-11.992, 12.07, 26.6], [-11.986, 12.086, 23.47], [-0.004, -0.016, 20.05], [-2.486, 3.531, 20.054], [-4.305, -0.376, 20.054], [-6.134, -4.306, 20.027], [-4.954, 7.072, 20.036], [-6.782, 3.115, 20.038], [-8.609, -0.78, 20.045], [-6.566, 0.642, 18.515], [-9.058, 4.174, 18.536], [-2.932, 8.501, 18.505], [-4.749, 4.573, 18.532], [-8.392, -3.258, 18.515], [-2.262, 1.049, 18.533], [-4.069, -2.866, 18.539], [-8.83, 1.699, 16.223], [-8.15, -5.751, 16.223], [-2.038, -1.438, 16.223], [-7.018, 5.62, 16.223], [-2.717, 6.013, 16.223], [-4.528, 2.091, 16.223], [-6.339, -1.83, 16.223], [-4.302, -0.392, 14.716], [-6.792, 3.137, 14.716], [-8.603, -0.784, 14.716], [-2.49, 3.529, 14.716], [-6.113, -4.313, 14.716], [-11.093, 2.745, 14.716], [-4.981, 7.058, 14.716], [-6.566, 0.654, 12.42], [-9.056, 4.183, 12.42], [-2.943, 8.496, 12.42], [-4.754, 4.575, 12.42], [-8.377, -3.268, 12.42], [-2.264, 1.046, 12.42], [-4.075, -2.876, 12.42], [-2.038, -1.438, 10.915], [-4.528, 2.091, 10.915], [-6.339, -1.83, 10.915], [-8.15, -5.751, 10.915], [-7.018, 5.62, 10.915], [-8.83, 1.699, 10.915], [-2.717, 6.013, 10.915], [-4.302, -0.392, 8.605], [-6.792, 3.137, 8.605], [-8.603, -0.784, 8.605], [-2.49, 3.529, 8.605], [-6.113, -4.313, 8.605], [-11.093, 2.745, 8.605], [-4.981, 7.058, 8.605], [-2.943, 8.496, 7.091], [-2.264, 1.046, 7.091], [-4.075, -2.876, 7.091], [-9.056, 4.183, 7.091], [-4.754, 4.575, 7.091], [-6.566, 0.654, 7.091], [-8.377, -3.268, 7.091]]}}], "run_times": ["starting structure from the learned potential PET-MAD, 2 runs (81 to 95 atoms): 44 to 48 s each on 16 vCPUs (Intel Xeon).", "r²SCAN+rVV10 relaxation in our DFT code, 2 runs (81 to 95 atoms): 668 to 908 s each on 16 vCPUs (AMD EPYC).", "r²SCAN+rVV10 single point in our DFT code, 2 runs (81 to 95 atoms): 114 to 174 s each on 60 vCPUs (AMD EPYC).", "r²SCAN+rVV10 single points on the whole and its two parts in our DFT code, 2 runs (81 to 95 atoms): 191 to 295 s each on 16 vCPUs (AMD EPYC, Intel Xeon)."]}